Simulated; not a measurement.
{"formula": "CaO2", "space_group": "Pna2_1", "property": "band gap", "method": {"name": "HSE06, without phonons or spin–orbit coupling, but for the values that name the coupling", "program": "dft"}, "notes": ["HSE06's band edges were sought on its k-mesh, at points where the ground state's bands lie at or near their edges, and where its own levels pointed to a narrower gap. So a place that symmetry doesn't fix is usually taken from those bands, and is only rough.", "Coordinates of k are in the reciprocal axes of the conventional cell."], "values": {"band_gap_eV": 5.83, "gap_type": "indirect, but nearly direct", "valence_top_at": "near k = (0.5, 0.42, 0.4)", "conduction_bottom_at": "near k = (0.5, 0.29, 0.37)", "least_direct_gap_eV": 5.85, "least_direct_gap_at": "near k = (0.5, 0.37, 0.4)", "band_gap_with_spin_orbit_eV": 5.82}, "structure": {"cell": {"a": 7.035, "b": 3.581, "c": 5.908}, "sites": [["Ca", "4a", 0.1264, 0.1534, 0], ["O", "4a", 0.081, 0.3492, 0.3933], ["O", "4a", 0.1653, 0.1592, 0.5946]], "relaxed_in": "r²SCAN", "starting_structure": "a calculated one from the Open Quantum Materials Database"}, "ground_state": {"method": "r²SCAN", "program": "dft", "energy_above_hull_meV_per_atom": 0, "band_gap_eV": 4.21, "magnetic_order": "none"}, "notes_on_the_results": {"notes": ["At their nearest, the two edges' k-points lie 0.23 Å⁻¹ apart.", "The gap with spin–orbit coupling is HSE06's, less the 0.01 eV that the coupling takes from the gap in r²SCAN on this structure."], "on_the_method": {"known_error": "In our tests on crystals other than halides to which it gave 4 to 6 eV, HSE06 missed 14 measured band gaps by 0.4 eV on average, nearly always too narrow, and 28 edges of absorption by as much, either way."}}, "run_times": {"this_property": ["HSE06 single point with band energies (12 atoms, 32 k-points, bands at 7 k-points): 22 s on 16 vCPUs (AMD EPYC).", "r²SCAN+SOC single point with band energies (12 atoms, 60 k-points, with a search for the band edges over many further k-points): 20 s on 16 vCPUs (AMD EPYC).", "Together these used 11 vCPU-minutes.", "Of these, the runs added for a study of the band edges with spin–orbit coupling (methods run: r²SCAN+SOC) used 5.3 vCPU-minutes.", "A calculation may also rest on runs that weren't added for it."]}}